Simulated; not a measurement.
{"formula": "La2Ir4AgGe3", "space_group": "P-4m2", "property": "plasma frequency and Fermi velocity", "method": {"name": "r²SCAN", "program": "The DFT code and BoltzTraP2 26.3.1", "known_error": "In our tests on 28 metals, its plasma frequencies missed the measured ones by 13% in the median and were mostly too high, most of all in the magnets Fe and FeSn, at 1.7 and 2.6 times the measured."}, "notes": ["BoltzTraP2 interpolated the bands from 276 irreducible k-points. The sums over the Fermi surface are at 300 K, without spin–orbit coupling. The plasma frequency is Drude's, unscreened. All electrons are taken to have one mean free path λ, which isn't calculated. Correlations that make electrons heavier are left out."], "structure": {"cell": {"a": 4.228, "c": 10.66}, "sites": [["La", "2g", 0, 0.5, 0.2519], ["Ir", "1a", 0, 0, 0], ["Ir", "1b", 0.5, 0.5, 0], ["Ir", "2g", 0, 0.5, 0.6481], ["Ag", "1c", 0.5, 0.5, 0.5], ["Ge", "1d", 0, 0, 0.5], ["Ge", "2g", 0, 0.5, 0.8767]], "relaxed_in": "r²SCAN", "starting_structure": "a calculated one from the Alexandria database"}, "values": {"plasma_frequency_eV": 3.25, "rms_fermi_velocity_1e5_m_per_s": 4.02, "resistivity_times_mean_free_path_1e-16_ohm_m2": 19.9, "lowest_plasma_frequency_eV": 2.37, "highest_plasma_frequency_eV": 3.61, "resistivity_times_mean_free_path_along_best_axis_1e-16_ohm_m2": 16.4, "resistivity_times_mean_free_path_along_worst_axis_1e-16_ohm_m2": 34.4}, "ground_state": {"method": "r²SCAN", "program": "dft", "energy_above_hull_meV_per_atom": 88, "magnetic_order": "none"}, "notes_on_the_results": {"notes": ["The plasma frequency is 3.61 eV in the ab plane and 2.37 along c, with a root mean square of 3.25. On their own k-mesh, these sums have 0.48 states per eV and atom at the Fermi level.", "The resistivity times λ is 16.4 × 10⁻¹⁶ Ω m² in the ab plane and 34.4 along c, with a harmonic mean of 19.9."]}, "run_times": {"this_property": ["r²SCAN single point with band energies (10 atoms, 256 k-points, bands at 50 k-points): 53 s on 4 vCPUs (Intel Xeon).", "r²SCAN single point with band energies, 4 runs (10 atoms, 256 k-points): from 20 s (bands at 320 k-points) to 62 s (bands at 276 k-points) on 16 vCPUs, summing to 2.9 min.", "BoltzTraP2, band interpolation and Boltzmann transport, 3 runs (10 atoms, 6 bands): from 4 s (50 irreducible k-points) to 5 s (276 irreducible k-points) on 4 vCPUs (AMD EPYC), summing to 13 s.", "Together these used 51 vCPU-minutes."]}}